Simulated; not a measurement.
{"material": "amorphous Al₅₆Sr₂₇Si₁₇ oxide", "family": "amorphous high-κ oxides", "design": {"base": "Al", "second": "Si", "second_percent": 17, "third": "Sr", "third_percent": 27, "fourth": null, "fourth_percent": 0, "nitrogen": 0}, "nominal_atomic_percent": {"Al": 22.86, "O": 59.18, "Si": 6.94, "Sr": 11.02}, "method": "One cell of this glass, which learned potentials quenched from the melt and DFT then relaxed. One cell's values scatter about the glass's. Springs kept the hot anions from pairing. So fast a quench leaves more disorder than a real glass has, and the composition may really crystallise or unmix. VASP then calculated the cells in r²SCAN+rVV10 at one k-point, without spin. A cell counts as relaxed if no force is over 0.15 eV/Å. A learned potential proposes how the ions follow a strain or a field, and directions in which it slides are pinned. That can leave one cell's modulus a fifth too high. The moduli are Voigt's averages, an upper bound. Neighbours are counted within 1.32 times the cation's usual distance to its three nearest anions, and their means are over the cations. The mean bond length averages each kind of bond's median. The formation energy is from the elements' crystals and molecules, whose runs had their own cutoff and k-meshes, with no correction. The electrons' responses are plain r²SCAN's. The spectrum is of independent electrons on a finer mesh, with the empty bands raised by HSE06's shift. Tauc's line is fitted where α is 30,000 to 200,000 per cm, and no gap is given where it ends well below the cells' lowest transitions. The index is at 633 nm, from ε∞ in a finite field, with that spectrum's dispersion.", "check_against_measurements": {"summary": "Against measurements on dense films and bulk glasses of oxides and oxynitrides, this method's mean error, and its root-mean-square error in a change, were: density 1% low and 5% (45 cases); Young's modulus 18% low and 21% (29 cases); index 1% high and 3% (34 cases); dielectric constant κ 3% low and 37% (76 cases); Tauc gap 13% low and 23% (31 cases, and 1 with no value). Over amorphous materials of all sorts, they were 1% high and 2% for 50 bond lengths, and 1% high and 13% for 53 coordination numbers. No formation energy or thermal conductivity was compared.", "properties": {"density": {"bar": "met", "least_change_taken_as_resolved": "12%"}, "Young's modulus": {"bar": "missed, with an error in a change of 21% (23% among films), against a bar of 11% and 64% for predicting no change", "least_change_taken_as_resolved": "26%"}, "refractive index": {"bar": "missed, with an error in a change of 4.1% among films, against a bar of 3.5% and 19% for predicting no change", "least_change_taken_as_resolved": "7%"}, "dielectric constant κ": {"bar": "missed, with an error in a change of 37% (45% among films), against a bar of 15% and 90% for predicting no change", "least_change_taken_as_resolved": "57%"}, "Tauc gap": {"bar": "missed, with an error in a change of 23%, against a bar of 9% and 39% for predicting no change", "least_change_taken_as_resolved": "26%"}, "mean bond length": {"bar": "missed, with an error in a change of 2.7% among films, against a bar of 2% and 22% for predicting no change", "least_change_taken_as_resolved": "4%"}, "mean coordination number": {"bar": "missed, with an error in a change of 13% (15% among films), against a bar of 10% and 69% for predicting no change", "least_change_taken_as_resolved": "17%"}}}, "atoms_in_the_cell": {"Al": 24, "O": 61, "Si": 7, "Sr": 11}, "density_g_per_cm3": 3.31, "youngs_modulus_gpa": 87.745, "mean_coordination": 4.881, "mean_bond_length_angstrom": 2.086, "formation_energy_ev_per_atom": -3.253, "static_dielectric_constant": 8.926, "refractive_index": 1.637, "tauc_gap_ev": 5.735, "bulk_modulus_gpa": 55.366, "shear_modulus_gpa": 35.5, "electronic_dielectric_constant": 2.637, "hse06_gap_between_levels_at_gamma_ev": 5.168, "failures": [], "structure_from_the_learned_potential": {"cubic_cell_side_angstrom": 11.191, "positions_angstrom": {"Al": [[5.289, 1.698, 9.457], [7.95, 2.964, 0.036], [2.211, 3.474, 5.528], [0.114, 9.637, 2.108], [5.199, 10.988, 4.413], [10.61, 6.903, 3.734], [5.85, 7.077, 2.685], [11.187, 10.199, 8.873], [2.703, 3.111, 10.592], [3.806, 7.451, 0.046], [3.335, 2.946, 2.676], [5.046, 7.853, 5.823], [8.513, 5.889, 1.901], [11.147, 1.612, 4.913], [8.442, 8.488, 3.683], [9.716, 0.38, 0.442], [9.56, 3.976, 3.725], [5.786, 7.469, 8.82], [9.165, 0.614, 6.985], [7.566, 3.091, 8.165], [6.609, 3.866, 2.881], [6.825, 10.045, 1.75], [0.295, 5.809, 5.899], [11.036, 6.918, 0.919]], "O": [[10.729, 0.045, 7.543], [8.131, 8.166, 5.57], [10.385, 5.147, 4.716], [3.454, 7.961, 6.443], [4.31, 3.003, 9.978], [10.223, 8.823, 3.346], [5.42, 9.202, 8.921], [2.832, 1.205, 2.689], [1.842, 5.099, 6.127], [9.257, 7.057, 0.913], [0.144, 8.645, 0.657], [4.958, 1.239, 7.777], [5.646, 1.29, 5.226], [3.817, 9.177, 11.043], [7.029, 8.419, 2.531], [0.155, 5.391, 11.152], [1.7, 10.339, 8.989], [11.028, 0.113, 1.569], [9.641, 0.836, 5.338], [1.023, 0.259, 4.533], [10.49, 2.523, 3.572], [3.789, 3.075, 6.221], [2.263, 6.708, 0.049], [4.907, 3.658, 2.965], [2.269, 3.749, 3.808], [7.247, 6.988, 9.629], [7.979, 4.751, 10.906], [6.935, 2.444, 9.732], [6.776, 5.589, 2.242], [0.527, 7.331, 5.058], [8.002, 10.172, 4.29], [9.444, 2.089, 0.107], [10.557, 8.623, 8.272], [4.58, 6.658, 9.829], [8.361, 10.793, 1.316], [7.836, 3.735, 4.154], [5.862, 10.99, 2.823], [1.035, 6.659, 8.912], [6.39, 9.522, 0.131], [1.817, 9.864, 2.664], [9.459, 4.464, 2.07], [7.962, 10.517, 6.995], [5.236, 6.99, 4.311], [7.002, 2.871, 1.483], [4.527, 6.941, 1.562], [6.333, 3.277, 6.933], [1.431, 1.971, 10.528], [5.857, 6.944, 7.142], [0.509, 6.484, 2.472], [2.902, 3.591, 1.077], [9.655, 6.531, 9.552], [8.08, 4.775, 8.32], [8.929, 2.123, 7.795], [10.121, 10.746, 10.15], [5.805, 9.577, 5.604], [3.5, 10.676, 4.617], [4.809, 0.249, 10.299], [8.818, 6.725, 3.525], [10.345, 6.17, 7.145], [2.154, 4.496, 9.595], [0.851, 2.533, 6.113]], "Si": [[2.312, 11.128, 3.585], [7.479, 9.655, 5.746], [5.132, 9.872, 10.39], [5.162, 2.229, 6.474], [8.244, 5.714, 9.628], [10.71, 7.033, 8.437], [1.421, 5.773, 10.254]], "Sr": [[8.178, 1.185, 3.374], [10.959, 9.573, 5.664], [7.83, 5.713, 5.948], [0.135, 2.271, 8.532], [5.177, 4.661, 0.395], [8.735, 8.803, 10.597], [2.662, 6.376, 3.661], [0.246, 3.146, 1.367], [3.495, 10.22, 7.441], [3.483, 5.718, 7.703], [2.057, 10.929, 0.131]]}}, "structure_relaxed_by_dft": {"cubic_cell_side_angstrom": 11.178, "positions_angstrom": {"Al": [[5.293, 1.704, 9.445], [7.934, 2.966, 0.053], [2.214, 3.442, 5.494], [0.113, 9.609, 2.097], [5.204, 10.961, 4.41], [10.599, 6.899, 3.75], [5.833, 7.086, 2.704], [11.171, 10.191, 8.872], [2.699, 3.112, 10.571], [3.805, 7.444, 0.038], [3.333, 2.903, 2.643], [5.003, 7.857, 5.831], [8.48, 5.896, 1.933], [11.134, 1.612, 4.892], [8.438, 8.495, 3.701], [9.708, 0.374, 0.452], [9.536, 3.982, 3.73], [5.775, 7.472, 8.793], [9.164, 0.617, 6.979], [7.568, 3.101, 8.156], [6.569, 3.876, 2.896], [6.816, 10.032, 1.761], [0.341, 5.793, 5.88], [10.954, 6.901, 0.909]], "O": [[10.725, 0.055, 7.545], [8.142, 8.169, 5.586], [10.385, 5.143, 4.716], [3.459, 7.994, 6.56], [4.306, 3.015, 9.945], [10.216, 8.817, 3.348], [5.432, 9.206, 8.913], [2.852, 1.164, 2.618], [1.898, 5.085, 6.059], [9.184, 7.052, 0.906], [0.123, 8.613, 0.645], [4.971, 1.238, 7.768], [5.677, 1.272, 5.216], [3.8, 9.166, 11.013], [7.02, 8.413, 2.553], [0.131, 5.389, 11.132], [1.696, 10.342, 9.001], [11.023, 0.101, 1.57], [9.648, 0.802, 5.328], [1.039, 0.284, 4.492], [10.445, 2.519, 3.566], [3.791, 3.027, 6.171], [2.306, 6.617, 0.125], [4.861, 3.692, 2.978], [2.215, 3.657, 3.76], [7.22, 6.985, 9.626], [7.962, 4.744, 10.891], [6.936, 2.448, 9.727], [6.75, 5.594, 2.266], [0.529, 7.326, 5.058], [7.968, 10.171, 4.296], [9.42, 2.083, 0.148], [10.575, 8.619, 8.225], [4.565, 6.659, 9.801], [8.354, 10.772, 1.324], [7.81, 3.743, 4.157], [5.834, 10.979, 2.806], [1.068, 6.712, 8.969], [6.372, 9.508, 0.149], [1.818, 9.822, 2.653], [9.436, 4.475, 2.075], [7.936, 10.531, 7.009], [5.164, 7.009, 4.308], [6.963, 2.892, 1.488], [4.539, 6.943, 1.551], [6.331, 3.284, 6.924], [1.426, 1.97, 10.524], [5.861, 6.935, 7.119], [0.46, 6.454, 2.452], [2.909, 3.607, 1.066], [9.643, 6.56, 9.542], [8.071, 4.786, 8.312], [8.929, 2.138, 7.77], [10.096, 10.731, 10.141], [5.792, 9.559, 5.603], [3.502, 10.66, 4.604], [4.806, 0.262, 10.297], [8.806, 6.727, 3.546], [10.422, 6.099, 7.18], [2.129, 4.486, 9.572], [0.843, 2.53, 6.102]], "Si": [[2.323, 11.098, 3.554], [7.468, 9.652, 5.762], [5.126, 9.868, 10.381], [5.178, 2.217, 6.456], [8.236, 5.724, 9.625], [10.733, 7.033, 8.44], [1.43, 5.763, 10.271]], "Sr": [[8.168, 1.192, 3.38], [11.029, 9.576, 5.667], [7.826, 5.717, 5.964], [0.156, 2.278, 8.505], [5.201, 4.671, 0.353], [8.69, 8.805, 10.579], [2.676, 6.201, 3.407], [0.235, 3.145, 1.373], [3.492, 10.235, 7.462], [3.482, 5.711, 7.687], [2.064, 10.929, 0.141]]}}, "run_times": ["melt and quench on the learned potential PET-MAD-S 1.6 (with VASP's single points, to correct its pressure), 6 runs (98 to 103 atoms): 4,747 to 7,604 s each on 4 vCPUs (AMD EPYC).", "r²SCAN+rVV10 relaxation in VASP, 6 runs (98 to 103 atoms): 386 to 1,007 s each on 16 vCPUs (AMD EPYC).", "r²SCAN response to a field in VASP, 4 runs (98 to 103 atoms): 1,317 to 1,961 s each on 16 vCPUs (AMD EPYC).", "r²SCAN+rVV10 force constants in VASP, 4 runs (98 to 103 atoms): 681 to 857 s each on 16 vCPUs (AMD EPYC).", "r²SCAN+rVV10 elastic constants in VASP, 5 runs (98 to 103 atoms): 716 to 1,153 s each on 16 vCPUs (AMD EPYC, Intel Xeon).", "HSE06 levels in VASP, 4 runs (98 to 103 atoms): 138 to 1,740 s each on 16 vCPUs (AMD EPYC).", "r²SCAN optical spectrum in VASP, 4 runs (98 to 103 atoms): 747 to 924 s each on 16 vCPUs (AMD EPYC)."]}